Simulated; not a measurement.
{"formula": "Rb2CaHg2Se4", "space_group": "C2/m", "property": "refractive index and optical absorption", "method": {"name": "r²SCAN+rVV10 by independent particles, moved to HSE06's gap, without excitons, local fields, phonons or spin–orbit coupling", "program": "dft", "known_error": "In our tests on 54 crystals with direct gaps over 1.2 eV, it missed the refractive index measured below the gap by 3% on average, while Abbe numbers were about a quarter too high, and absorption near the edge was often only half the measured."}, "notes": ["If p, d or f levels of Hg form a band edge, spin–orbit coupling mixes them, which can shrink the spread between polarisations.", "The onsets share the error of HSE06's gap. In our tests on 150 semiconductors to which it gave 1 to 4 eV, HSE06 missed the measured gap by 0.3 eV on average, and was up to about 1 eV too narrow in ionic ones.", "The remaining notes are on the crystal's structure and ground state.", "The gap in r²SCAN+rVV10 is typically 20 to 30% too narrow, by our tests.", "With spin–orbit coupling a gap in r²SCAN+rVV10 is usually too narrow, so it needn't be nearer the real one than the gap without."], "caution": "Some of these results are doubtful; see the notes after them.", "values": {"refractive_index_at_long_wavelengths": 2.42, "electronic_permittivity": 5.85, "refractive_index_at_589_nm": 2.76, "refractive_index_at_589_nm_by_polarisation": {"at 10° from c": 2.54, "along b": 2.85, "at 29° from a": 2.87}, "birefringence_at_long_wavelengths": 0.138, "birefringence_at_589_nm": 0.326, "abbe_number": null, "onset_of_direct_absorption_at_1_per_μm_eV": 1.81, "onset_above_band_gap_eV": 0.05, "onset_of_direct_absorption_at_10_per_μm_eV": 2.95, "direct_absorption_at_589_nm_per_μm": 4.4, "efficiency_of_an_ideal_solar_cell_0.5_μm_thick_by_direct_absorption_percent": 25.8}, "structure": {"cell": {"a": 16.236, "b": 4.316, "c": 8.072, "beta": 108.82}, "sites": [["Rb", "4i", 0.1258, 0, 0.5594], ["Ca", "2a", 0, 0, 0], ["Hg", "4i", 0.3353, 0, 0.0163], ["Se", "4i", 0.2057, 0, 0.1949], ["Se", "4i", 0.489, 0, 0.2434]], "relaxed_in": "r²SCAN+rVV10", "starting_structure": "a calculated one from the Alexandria database"}, "ground_state": {"method": "r²SCAN+rVV10", "program": "dft", "energy_above_hull_meV_per_atom": 16, "magnetic_order": "none"}, "notes_on_the_results": {"notes": ["Every transition is moved up by 0.54 eV, which makes the least direct gap 1.76 eV, as in HSE06. That is also its band gap.", "The transition across r²SCAN+rVV10's least direct gap, at Γ, is allowed: its Kane energy 2|p|²/m is 1.24 eV, as a mean over polarisations. Another strong transition lies only 0.03 eV higher, and isn't counted.", "Some polarisation reaches 1 per μm at 1.79 eV, and at 2.07 eV all of them do, a spread of 0.28 eV. The first polarisation lies at 28° from c and the last at 53° from c, 82° apart.", "Up to 9 eV, the mean ε₂, smoothed by 0.1 eV, has peaks of 6.0 at 3.9 eV and 7.5 at 5.6 eV.", "Light of 589 nm lies above the direct gap, so the index there is the real part of a complex one, which we haven't tested and which can change fast with the wavelength. The mean index doesn't rise from 656 nm to 486, where it is 2.73 and 2.70, so it has no Abbe number.", "Sunlight (AM1.5G) offers 20.6 mA/cm² above the band gap of 1.76 eV, of which a film 500 nm thick on a mirror, with no reflection at its front, absorbs 19.1. With only the radiative loss of a perfect absorber with that gap, a film's efficiency would be 25.8%.", "Spin–orbit coupling, which is left out, narrows the least direct gap by 0.13 eV, and may move the onsets by as much."]}, "run_times": {"this_property": ["HSE06 single point with band energies (9 atoms, 80 k-points, bands at 2 k-points): 61 s on 16 vCPUs (Intel Xeon).", "r²SCAN+rVV10 single point with independent-particle optics (9 atoms, 80 k-points, 40-point k-mesh for the optics, 119 bands, k·p interpolation between the k-points): 84 s on 4 vCPUs (Intel Xeon).", "r²SCAN+rVV10 single point with independent-particle optics (9 atoms, 80 k-points, 1 k-point for the optics, 20 empty bands): 51 s on 4 vCPUs (Intel Xeon).", "Together these used 25 vCPU-minutes."]}}